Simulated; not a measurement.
{"formula": "Na3Cr3SnS8", "space_group": "R-3m", "property": "relaxed structure and formation energy", "method": {"name": "r²SCAN", "program": "dft", "known_error": "On compounds other than oxides and halides in our tests, it missed measured formation enthalpies by 0.06 eV per atom and volumes by 1.6% on average. Its competing phases and elements may have used any of our builds. Put on one zero, their energies agreed within 0.13 meV per atom in nine of ten, but about one magnetic run in fifty ended in another state."}, "notes": ["A learned potential took the relaxation's first steps, and DFT finished it. No distortion of lower symmetry was looked for, except any that an order of spins or orbitals brings, so the crystal may be unstable against one.", "The values with spin–orbit coupling rest on a further run, with no atom moved and the spins started along c. All the others leave it out.", "The hull is built from a list of measured and predicted phases of these elements, in the same method. Most of those were relaxed by a learned potential and then loosely by DFT, which in a few left the potential's cell as it was.", "In our tests the cohesive energies of 22 transition metals missed by 0.4 eV per atom on average, and a compound carries its elements' errors in proportion.", "A label such as S1 counts that element's sites, in the structure's order.", "Our list of phases has no other structure of this formula, so none was compared.", "Its gap is called direct or indirect in the zone of the magnetic cell, which is twice as large as the crystal's primitive cell and folds its bands.", "r²SCAN can choose the wrong magnetic order, or give one to a crystal that really has none."], "caution": "Some of these results are doubtful; see the notes after them.", "structure": {"cell": {"a": 7.158, "c": 19.733}, "sites": [["Na", "9d", 0.5, 0, 0.5], ["Cr", "9e", 0.5, 0, 0], ["Sn", "3a", 0, 0, 0], ["S", "6c", 0, 0, 0.267], ["S", "18h", 0.1596, 0.8404, 0.5978]], "relaxed_in": "r²SCAN", "before_relaxation": {"source": "a calculated one from the Alexandria database", "space_group": "R-3m", "cell": {"a": 7.2, "c": 19.811}, "sites": [["Na", "9d", 0.5, 0, 0.5], ["Cr", "9e", 0.5, 0, 0], ["Sn", "3a", 0, 0, 0], ["S", "6c", 0, 0, 0.2683], ["S", "18h", 0.1583, 0.8417, 0.5983]]}}, "values": {"formation_energy_eV_per_atom": -1.125, "energy_above_hull_meV_per_atom": 3, "cohesive_energy_eV_per_atom": 3.83, "band_gap_eV": 1.57, "gap_is_direct": false, "least_direct_gap_eV": 1.6, "density_g_per_cm3": 3.41, "volume_Å3_per_atom": 19.46, "magnetic_order": "antiferromagnetic", "kind_of_order_is_decided_in_this_method": true, "net_moment_μB_per_formula_unit": 0.0, "formation_energy_with_spin_orbit_eV_per_atom": -1.124, "band_gap_with_spin_orbit_eV": 1.58, "dimensions_of_bonding": 3, "is_polar": false, "nearest_neighbours_Å": {"Cr–S": 2.44, "Sn–S": 2.55, "Na–S": 2.86}, "neighbours": {"Na": "6 S at 2.86 Å [NaS₆ octahedron, angles 77 to 103°]", "Cr": "6 S (4 at 2.44 and 2 at 2.45 Å) [CrS₆ octahedron, angles 86 to 94°]", "Sn": "6 S at 2.55 Å [SnS₆ octahedron, angles 86 to 94°]", "S1": "3 Cr at 2.45 Å and 3 Na at 2.86 Å", "S2": "2 Cr at 2.44 Å, 1 Sn at 2.55 Å and 2 Na at 2.86 Å"}, "shortest_distances_of_other_pairs_Å": {"Na–Na": 3.58, "Cr–Cr": 3.58, "Cr–Sn": 3.58, "Na–Cr": 3.88, "Na–Sn": 3.88}, "lowest_mixture_of_other_formulas": [{"formula": "Na2Cr2SnS6", "space_group": "C2/m", "share_of_atoms": 0.733, "formation_energy_eV_per_atom": -1.077, "structure_is_from": "Alexandria"}, {"formula": "NaCrS2", "space_group": "R-3m", "share_of_atoms": 0.267, "formation_energy_eV_per_atom": -1.269, "structure_is_from": "the Materials Project"}], "energy_above_that_mixture_meV_per_atom": 3}, "notes_on_the_results": {"notes": ["Through its 6 S, Na shares edges with 4 Na, 4 Cr and 2 Sn, and corners with 6 Cr. Through its 6 S, Cr shares edges with 4 Na, 4 Cr and 2 Sn, and corners with 6 Na. Through its 6 S, Sn shares edges with 6 Na and 6 Cr.", "The formation energy is relative to bcc Na, antiferromagnetic bcc Cr, grey Sn and orthorhombic S₈.", "In its magnetic order, a distortion shifts atoms by up to 0.02 Å, which is averaged out in the structure that is given.", "Without a U, the gap in r²SCAN of a compound with moments on an open d shell can be several times too narrow."]}, "run_times": {"relaxation_and_ground_state": ["The learned potential PET-OMat, first guess at the structure, which DFT may not use (15 atoms): 7 s on 4 vCPUs (Intel Xeon).", "r²SCAN single point, 6 runs: from 8 s (15 atoms, 50 k-points, spin-polarised, light settings) to 32 s (30 atoms, 25 k-points, spin-polarised, light settings) on 4 vCPUs (Intel Xeon), summing to 2.3 min.", "r²SCAN single point, 7 runs (spin-polarised): from 6 s (30 atoms, 25 k-points, light settings) to 27 s (30 atoms, 100 k-points) on 16 vCPUs (AMD EPYC), summing to 82 s.", "r²SCAN relaxation, 2 runs (spin-polarised): 9 s (15 atoms, 4×4×4 k-mesh, 6 steps) and 20 s (30 atoms, 18 k-points, 4 steps) on 16 vCPUs (AMD EPYC).", "r²SCAN single point with band energies, 3 runs (30 atoms, spin-polarised): from 12 s (12 k-points, bands at 12 k-points) to 48 s (100 k-points, bands at 55 k-points) on 16 vCPUs (AMD EPYC), summing to 94 s.", "r²SCAN+SOC single point with band energies (30 atoms, 12 k-points, bands at 12 k-points): 26 s on 16 vCPUs (AMD EPYC).", "Together these used 71 vCPU-minutes."]}}